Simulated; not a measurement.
{"formula": "Sb", "space_group": "R-3m", "property": "electric field gradients and quadrupole couplings", "method": {"name": "r²SCAN+rVV10", "program": "dft", "known_error": "In our tests on 74 crystals, 83 quadrupole couplings of various elements lay typically 10% from the measured ones, and within 25% four times in five, though small ones can be far off."}, "notes": ["The gradients are for atoms at rest. Vzz is the tensor's principal value of largest size. A coupling is the size of eQVzz/h, for the isotope's tabulated quadrupole moment Q (Stone, IAEA, INDC(NDS)-0833, 2021).", "Spin–orbit coupling is left out, which can move the gradients at and beside Sb. In our tests it moved some heavy elements' by next to nothing, and Bi's in Bi₂Se₃ by over half."], "values": {"sites": {"Sb": {"Vzz_1e21_V_per_m2": -5.95, "asymmetry": 0.0, "Vzz_axis": "along c", "isotope": "121Sb", "quadrupole_coupling_size_MHz": 78.1, "highest_NQR_line_MHz": 23.4}}}, "structure": {"cell": {"a": 4.328, "c": 11.342}, "sites": [["Sb", "6c", 0, 0, 0.2333]], "relaxed_in": "r²SCAN+rVV10", "starting_structure": "a measured one from the Crystallography Open Database"}, "measured": ["The measured quadrupole coupling of its Sb atoms is 71.613 MHz, for ¹²¹Sb, at 298 K, by nuclear quadrupole resonance, on a polycrystal (quoted by Vianden, in a table of electric field gradients in metals).", "The measured highest quadrupole resonance of its Sb atoms is 21.51 MHz, for ¹²¹Sb, at room temperature, by pulsed nuclear quadrupole resonance, on a powder (Hill et al., Zeitschrift für Naturforschung A, 1998)."], "ground_state": {"method": "r²SCAN+rVV10", "program": "dft", "energy_above_hull_meV_per_atom": 0, "magnetic_order": "none"}, "notes_on_the_results": {"notes": ["By Löwdin's projections, Sb's p orbital along the axis of Vzz holds 1.12 electrons, and the two across it 1.03 each on average. These counts move charge from anions to cations, so they compare only between sites with like neighbours, and to about 0.03 electron. So small an imbalance says little about the gradient."]}, "run_times": {"this_property": ["r²SCAN+rVV10 single point with electric field gradients (2 atoms, 26×26×26 k-mesh): 11 s on 16 vCPUs (AMD EPYC).", "r²SCAN+rVV10 single point with electric field gradients (2 atoms, 19×19×19 k-mesh): 8 s on 4 vCPUs (AMD EPYC).", "r²SCAN+rVV10 single point (2 atoms, 15×15×15 k-mesh): 6 s on 4 vCPUs (AMD EPYC).", "Together these used 3.9 vCPU-minutes."]}}